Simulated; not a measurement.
{"formula": "Sc2CoCu", "space_group": "Fm-3m", "property": "Bader charges", "method": {"name": "r²SCAN, with Bader's analysis of the density", "program": "our DFT code", "known_error": "In our tests on over 100 crystals, our DFT code's and VASP's mean charges of an element differed by 0.01 e in the median, and by about 0.3 e at most, in perchlorates, where our DFT code's match a calculation with all the electrons."}, "notes": ["A Bader charge is not an oxidation state: in a salt it's usually smaller, and in an alloy it also counts how the atoms share the space.", "Our own script averages the atoms' charges, and gives any maximum of the density on a bond between two like atoms of a non-metal or metalloid to those atoms.", "Electrons between the atoms, as in an electride, count as an atom's unless the density has a maximum there.", "The remaining notes are on the crystal's structure and ground state.", "r²SCAN puts the magnetic metals Cr, Fe and Co too low in energy beside many of their compounds, so one that has been made can seem unstable, most of all where that element is among its competing phases.", "r²SCAN can give a metal moments that are too large, or that the real one lacks, and can choose the wrong order."], "caution": "The crystal's structure or ground state is in some doubt; see the notes after the results.", "values": {"mean_charges_e": {"Sc": 1.46, "Co": -1.5, "Cu": -1.42}, "mean_basin_volumes_Å3": {"Sc": 11.2, "Co": 21.9, "Cu": 21.0}}, "structure": {"cell": {"a": 6.393}, "sites": [["Sc", "8c", 0.25, 0.25, 0.25], ["Co", "4a", 0, 0, 0], ["Cu", "4b", 0.5, 0.5, 0.5]], "relaxed_in": "r²SCAN", "starting_structure": "a calculated one from the Materials Project"}, "ground_state": {"method": "r²SCAN", "program": "our DFT code", "energy_above_hull_meV_per_atom": 40, "magnetic_order": "antiferromagnetic"}, "notes_on_the_results": {"notes": ["The remaining notes are on the crystal's structure and ground state.", "The crystal lies 40 meV per atom above another structure of this formula, one from Alexandria in space group P4/mmm.", "In its magnetic order, a distortion strains the crystal by up to 1.9%, which is averaged out in the structure that is given."]}, "run_times": {"this_property": ["Our DFT code, r²SCAN single point with Bader charges (16 atoms, 864 k-points, spin-polarised): 1.9 min on 16 vCPUs (Intel Xeon)."]}}